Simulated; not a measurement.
{"series": "Pt adatoms on metals' hcp (10-10) faces", "what_changes": "the substrate's metal", "about": "These values are gathered from the members' own records, and the series may have further members that aren't given here. A pair of members is compared in the methods that have both. The methods disagree on it if two put it in opposite orders, each by more than any stated margin, and it's otherwise too close to tell if one is within that margin. Signs are counted likewise. A percentage is null where the mean size is within the margin. Agreement between methods doesn't show that they're right.", "quantities": [{"quantity": "barrier for hopping, in the easiest direction, in eV", "methods_and_checks": ["Plane-wave PAW in the DFT code. Sites and paths were searched on a learned potential that was corrected to each member's first method, and were converged in every semilocal one, while any hybrid's values are single points. A barrier for hopping is the highest saddle on the lowest route that was found from the adatom's lowest site to a copy of it, less that site's energy. On flat faces, mostly of metals, r²SCAN+rVV10's barriers have a median error of 26% against 87 measurements, which misses our mark of 20%."], "members": [{"member": "Co(10-10)", "note": "Its own record lists a doubt.", "RPBE": 0.126, "r²SCAN+rVV10": 0.096}, {"member": "Ru(10-10)", "note": "Its own record lists a doubt.", "PBEsol": 0.445, "r²SCAN+rVV10": 0.451, "RPBE": 0.403}], "agreement": {"margin": 0.02, "r²SCAN+rVV10 against RPBE": {"on_each_member's_sign": {"agree": 2, "disagree": 0}, "on_each_pair's_order": {"agree": 1, "disagree": 0}, "mean_difference": 0.009, "mean_absolute_difference_as_percent_of_the_mean_size": 14.7, "mean_absolute_difference_in_changes_between_members_as_percent_of_their_mean_size": 28.2}}}, {"quantity": "barrier for hopping, in any other direction, in eV", "methods_and_checks": ["Plane-wave PAW in the DFT code. Sites and paths were searched on a learned potential that was corrected to each member's first method, and were converged in every semilocal one, while any hybrid's values are single points. A barrier for hopping is the highest saddle on the lowest route that was found from the adatom's lowest site to a copy of it, less that site's energy. On flat faces, mostly of metals, r²SCAN+rVV10's barriers have a median error of 26% against 87 measurements, which misses our mark of 20%."], "members": [{"member": "Co(10-10)", "note": "Its own record lists a doubt.", "RPBE": 0.931, "r²SCAN+rVV10": 1.104}, {"member": "Ru(10-10)", "note": "Its own record lists a doubt.", "PBEsol": 1.263, "r²SCAN+rVV10": 1.264, "RPBE": 0.992}], "agreement": {"margin": 0.02, "r²SCAN+rVV10 against RPBE": {"on_each_member's_sign": {"agree": 2, "disagree": 0}, "on_each_pair's_order": {"agree": 1, "disagree": 0}, "mean_difference": 0.223, "mean_absolute_difference_as_percent_of_the_mean_size": 23.1, "mean_absolute_difference_in_changes_between_members_as_percent_of_their_mean_size": 162.3}}}, {"quantity": "barrier for exchange with a surface atom, in eV", "methods_and_checks": ["Plane-wave PAW in the DFT code. Sites and paths were searched on a learned potential that was corrected to each member's first method, and were converged in every semilocal one, while any hybrid's values are single points. In an exchange the adatom takes a surface atom's place, and that atom becomes the adatom. On flat faces, mostly of metals, r²SCAN+rVV10's barriers have a median error of 26% against 87 measurements, which misses our mark of 20%."], "members": [{"member": "Co(10-10)", "note": "Its own record lists a doubt.", "RPBE": 0.961, "r²SCAN+rVV10": 0.768}, {"member": "Ru(10-10)", "note": "Its own record lists a doubt.", "PBEsol": 2.049, "r²SCAN+rVV10": 1.91, "RPBE": 1.846}], "agreement": {"margin": 0.02, "r²SCAN+rVV10 against RPBE": {"on_each_member's_sign": {"agree": 2, "disagree": 0}, "on_each_pair's_order": {"agree": 1, "disagree": 0}, "mean_difference": -0.0645, "mean_absolute_difference_as_percent_of_the_mean_size": 9.2, "mean_absolute_difference_in_changes_between_members_as_percent_of_their_mean_size": 29.0}}}, {"quantity": "adsorption energy, in eV", "methods_and_checks": ["Plane-wave PAW in the DFT code. Sites and paths were searched on a learned potential that was corrected to each member's first method, and were converged in every semilocal one, while any hybrid's values are single points. An adsorption energy is from the clean slab and the free atom, and is negative where the atom binds. Against 26 measured adsorption energies of metal atoms, nearly all on metals, r²SCAN+rVV10's median error is 26% (0.53 eV; always guessing the measured median gives 15%), and it binds too strongly in 21. That misses our mark of 10%."], "members": [{"member": "Co(10-10)", "note": "Its own record lists a doubt.", "RPBE": -4.863, "r²SCAN+rVV10": -5.937}, {"member": "Ru(10-10)", "note": "Its own record lists a doubt.", "PBEsol": -6.534, "r²SCAN+rVV10": -6.224, "RPBE": -5.19}], "agreement": {"margin": 0.02, "all methods": {"on_each_member's_sign": {"agree": 2, "disagree": 0}, "on_each_pair's_order": {"agree": 1, "disagree": 0}}, "r²SCAN+rVV10 against RPBE": {"on_each_member's_sign": {"agree": 2, "disagree": 0}, "on_each_pair's_order": {"agree": 1, "disagree": 0}, "mean_difference": -1.05, "mean_absolute_difference_as_percent_of_the_mean_size": 21.0, "mean_absolute_difference_in_changes_between_members_as_percent_of_their_mean_size": 12.2}}}]}